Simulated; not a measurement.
{"formula": "CrNi3P4", "space_group": "Pm", "property": "magnetic moments under pressure", "method": {"name": "r²SCAN, from cells of slightly less and more volume with the shape and atoms relaxed, at 0 K", "program": "dft", "known_error": "In our tests of r²SCAN on three strongly magnetic metals, the net moment's fall with pressure was within 12% of the measured one in two of them, but three times too small in YFe₂, and in 29 crystals whose d ln m/d ln V was 1 or more, another meta-GGA found no magnetic order in half, and typically differed by a factor of two in the rest."}, "notes": ["The remaining notes are on the crystal's structure and ground state.", "r²SCAN puts the magnetic metals Cr, Fe and Co too low in energy beside many of their compounds, so one that has been made can seem unstable, most of all where that element is among its competing phases.", "r²SCAN can give a metal moments that are too large, or that the real one lacks, and can choose the wrong order."], "values": {"log_moment_slope_with_log_volume": 6.4, "hydrostatic_bulk_modulus_GPa": 133}, "structure": {"cell": {"a": 5.123, "b": 3.287, "c": 5.783, "beta": 90.04}, "sites": [["Cr", "1a", 0, 0, 0], ["Ni", "1a", 0.496, 0, 0.9003], ["Ni", "1b", 0.0066, 0.5, 0.3991], ["Ni", "1b", 0.5082, 0.5, 0.483], ["P", "1a", 0.3058, 0, 0.2739], ["P", "1a", 0.8087, 0, 0.6203], ["P", "1b", 0.2054, 0.5, 0.7699], ["P", "1b", 0.6977, 0.5, 0.1178]], "relaxed_in": "r²SCAN", "starting_structure": "a calculated one, made by putting other elements into a structure from the Materials Project or the Crystallography Open Database and relaxing it with the learned potential PET-OMat"}, "ground_state": {"method": "r²SCAN", "program": "dft", "energy_above_hull_meV_per_atom": 68, "magnetic_order": "antiferromagnetic"}, "notes_on_the_results": {"notes": ["With 2% less and more volume (steps of 0.02 in ln V), and the shape and atoms relaxed, in the same magnetic order, the pressure changes by +2.88 and −2.46 GPa, which is a bulk modulus of 133 GPa. Each 1% of volume changes a by 0.18%, b by 0.49% and c by 0.33%, and the angles too.", "The integral of the spin density's size, which is 0.23 μB per atom, changes by −12.36% when squeezed and by +13.24% when stretched, so d ln m/d ln V is 6.40."]}, "run_times": {"this_property": ["r²SCAN relaxation in a fixed cell, 9 runs (16 atoms, 448 k-points, spin-polarised): from 1.8 min (3 steps) to 2.9 min (5 steps) on 16 vCPUs (AMD EPYC), summing to 21 min."]}}